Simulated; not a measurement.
{"formula": "Nb2CAs", "space_group": "P6_3/mmc", "property": "relaxed structure and ground state", "method": {"name": "PBEsol", "program": "dft", "in_general": "The crystal is relaxed with density functional theory in a plane-wave PAW code, using PBEsol, a GGA functional, with spin. DFT starts from a learned potential's guess (PET-MAD or PET-OMat) where that lies near the starting structure, and from the starting structure too where the guess goes far. A few collinear magnetic orders are tried wherever a moment survives, and the relaxation keeps the starting symmetry unless such an order lowers it. All this is at 0 K, for perfectly ordered crystals, without zero-point energy, spin–orbit coupling, a Hubbard U or long-range dispersion forces."}, "values": {"volume_Å3_per_atom": 14.03, "density_g_per_cm3": 8.07, "formation_energy_eV_per_atom": -0.738, "band_gap_eV": 0.0, "magnetic_order": "none"}, "structure": {"cell": {"a": 3.298, "c": 11.911}, "sites": [["Nb", "4f", "1/3", "2/3", 0.5944], ["C", "2a", 0, 0, 0], ["As", "2c", "1/3", "2/3", 0.25]], "relaxed_in": "PBEsol", "starting_structure": "a calculated one from the Materials Project", "before_relaxation": {"space_group": "P6_3/mmc", "cell": {"a": 3.357, "c": 11.932}, "sites": [["Nb", "4f", "1/3", "2/3", 0.5947], ["C", "2a", 0, 0, 0], ["As", "2c", "1/3", "2/3", 0.25]]}}, "notes_on_the_results": {"notes": ["Relaxed Nb₂CAs: space group P6_3/mmc, 8 atoms in the primitive cell, 14.03 Å³ per atom, 8.07 g/cm³", "Neighbours: Nb has 3 C at 2.21 Å, 3 As at 2.66 Å and 9 Nb (3 at 2.95 and 6 at 3.30 Å) [NbC₃As₃ octahedron, angles 77 to 96°]. C has 6 Nb at 2.21 Å. As has 6 Nb at 2.66 Å.", "Formation energy: −0.738 eV per atom, from bcc Nb (space group Im-3m), graphite (space group P6_3/mmc) and grey As (space group R-3m).", "Magnetism: no moments. No lower state came from starting with parallel spins.", "Band gap (PBEsol): none, so it is a metal. The density of states at the Fermi level, averaged over about 0.1 eV, is 0.38 per eV per atom."]}, "run_times": {"this_calculation": ["PBEsol single point, 5 runs (8 atoms): from 3 s (363 k-points, light settings) to 12 s (363 k-points, spin-polarised, light settings) on 4 vCPUs, summing to 31 s.", "PBEsol relaxation, 2 runs (8 atoms): 16 s (484 k-points, 6 steps) and 48 s (1,125 k-points, 4 steps) on 4 vCPUs.", "PBEsol single point with band energies (8 atoms, 576 k-points, bands at 184 k-points): 21 s on 4 vCPUs (Intel Xeon).", "Together these used 7.7 vCPU-minutes."]}}